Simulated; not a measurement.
{"formula": "Pd4Cu5Au2", "space_group": "C2/m", "property": "optical response and colour of a metal", "method": {"name": "r²SCAN", "program": "dft", "known_error": "In our tests on 21 metals, its reflectance near 633 nm missed the measured one by 4 percentage points in the median, but by 19 to 28 in copper, TiN and AuAl₂, and in an earlier test by 38 in VN."}, "notes": ["The spectrum is that of independent particles, without local fields or spin–orbit coupling. The free electrons' damping isn't calculated, but taken as 0.1 eV. The transitions between bands are smeared by 0.1 eV, and their lifetimes, which would smooth peaks and dips, are left out.", "A reflectance is a flat surface's at normal incidence, and the colour is that of its mirror reflection in daylight. They and ε are means over polarisations. The film is free-standing and has that mean ε, and the sunlight is AM1.5G. The sphere is far smaller than the wavelength, and a value for a range is a mean over photon energy.", "r²SCAN puts the filled d bands of Cu too high, so any transitions from them begin too low, in a true metal by some tenths of an eV.", "The lowest plasmon is taken as the first energy at which ε₁ rises through zero with an ε₂ under 2, or under 5 if that zero is sharp."], "structure": {"cell": {"a": 13.482, "b": 3.877, "c": 6.165, "beta": 108.15}, "sites": [["Pd", "4i", 0.1776, 0, 0.9077], ["Pd", "4i", 0.3665, 0, 0.8234], ["Cu", "2a", 0, 0, 0], ["Cu", "4i", 0.273, 0, 0.3568], ["Cu", "4i", 0.4534, 0, 0.2737], ["Au", "4i", 0.0932, 0, 0.4496]], "relaxed_in": "r²SCAN", "starting_structure": "a calculated one from the Alexandria database"}, "values": {"unscreened_plasma_energy_of_free_electrons_eV": 5.65, "least_unscreened_plasma_energy_over_polarisations_eV": 5.18, "polarisation_of_plasmon_and_onset": "in the direction in which the crystal conducts best", "lowest_plasmon_eV": null, "interband_onset_eV": null, "reflectance_percent": {"450 nm": 55, "550 nm": 60, "633 nm": 64, "650 nm": 65}, "permittivity_at_633_nm": {"ε1": -9.3, "ε2": 17}, "interband_ε2": {"0.5 eV": 37, "0.75 eV": 31, "1 eV": 30, "1.25 eV": 27, "1.5 eV": 23, "2 eV": 16, "3 eV": 10, "5 eV": 5.4}, "plasmonic_quality_−ε1/ε2_at_633_nm": 0.55, "colour_CIELAB": {"L*": 82, "a*": 1, "b*": 5, "C*": 5}, "sunlight_absorbed_by_an_opaque_piece_percent": 33, "daylight_through_a_10_nm_film_percent": 28, "width_of_hyperbolic_range_eV": 0.0, "absorption_of_a_small_sphere_in_water_um2_per_um3": {"400 to 700 nm": 20, "700 to 1350 nm": 4.7}, "mean_interband_ε2_from_800_to_2500_nm": 29}, "ground_state": {"method": "r²SCAN", "program": "dft", "energy_above_hull_meV_per_atom": 37, "magnetic_order": "none"}, "notes_on_the_results": {"notes": ["The free electrons' plasma energy is 5.65 eV (6.0 at 42° from c, 5.7 at 24° from a and 5.2 along b). The plasmon is given for light polarised in the direction in which the crystal conducts best. That polarisation's ε₁ first rises through zero at 7.04 eV, but with an ε₂ of 3.1 that is too damped to count as a plasmon. With such a loss a zero counts only if its width is under a fifth of its energy, and this one's width is more than that energy. That polarisation has no plasmon up to 24 eV.", "For light polarised in the direction in which the crystal conducts best, the ε₂ of the transitions between bands is already over 1 at 0.3 eV, the lowest energy that is looked at, so no onset is given.", "The absorption of a small sphere of it in water has no strong, clear peak between 0.5 and 5 eV, but rises to 88 μm² per μm³ by 5 eV. The sphere's plasmon needs ε₁ near −3.5 and a small ε₂.", "From 7.04 eV to 7.22 eV, ε₁ is negative for one polarisation and positive for another. But to count as hyperbolic it has to be larger in size than ε₂ in both, and no such range is 0.05 eV wide. Within that stretch it comes nearest at 7.12 eV, where ε is −0.08 + 3.1i along b and 0.07 + 3.1i at 54° from c."]}, "run_times": {"this_property": ["r²SCAN single point with independent-particle optics (11 atoms, 432 k-points, 172 bands, k·p interpolation between the k-points): 1.7 min on 16 vCPUs (AMD EPYC)."]}}